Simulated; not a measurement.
{"guest": "Al", "face": "Cu(100)", "about": "Al in place of Cu, from the face inwards. That bears on whether it gathers at the face of a growing film of Cu, or is buried in it.", "method": "Plane-wave PAW DFT in VASP 6.6.1, with its usual datasets at 450 eV. rev-vdW-DF2 made the structures, from the proposals of the learned potential PET-MAD. RPBE, BEEF-vdW and r²SCAN+rVV10 are single points on those, with all lengths scaled to each one's own lattice. The face is an ideal one, in a small cell with no other defect, and energies are electronic unless they say otherwise. The slab is Cu63, 10.8 Å thick with its lowest 18 atoms held, in a cell of 0.59 nm² by 24.3 Å. Its k-mesh is 3×3 for structures and 7×7 for energies, which are extrapolated from a Gaussian smearing of 0.2 eV, and have a dipole correction. The slab's runs have no spin, and each state was tested for a magnet from one start in rev-vdW-DF2. Against rev-vdW-DF2's, lengths are +2.0% in RPBE, +1.6% in BEEF-vdW, -1.0% in r²SCAN+rVV10. The guest is counted from solid Al, and the atom that it replaces from solid Cu.", "search": "One Cu atom was replaced in each of 4 of its planes. At each site, PET-MAD relaxed 32 starts up to 1.5 Å off the site, and DFT the lowest one or two that stayed within 2.4 Å of it and left the other atoms on theirs. Any structure in which whole planes of the film had slid was set aside, even if lower, since these values are for the unfaulted film. The guest may be lower between the atoms, on top of the face, or where a neighbour has filled the site, none of which is sought here, and nor is any barrier.", "known_errors": ["Our check against measurements, mostly quoted ones, had only lone atoms in pure metals, with no halogen and only two on a lattice site. It added the interstitials' zero-point energies. For the deepest H's energy against the enthalpy of solution in the bulk, in 14 cases (H), rev-vdW-DF2 was off by a mean 0.11 eV (24% of their mean size), and by 21% in the changes between them, which met our mark. The first figure is 42% in RPBE, 52% in BEEF-vdW and 23% in r²SCAN+rVV10. For the face's state against the deepest, beside the enthalpy of segregation, in 15 cases (C, S, Si and H), rev-vdW-DF2 was off by a mean 0.29 eV (23% of their mean size), and by 56% in the changes between them, which missed our mark. The first figure is 25% in RPBE, 25% in BEEF-vdW and 30% in r²SCAN+rVV10. Those on a lattice site were off by 0.70 eV (50%) and 0.75 eV (79%), against measurements that we had marked beforehand as weak.", "In random samples, the differences between a case's states and tops moved by a mean 0.01 eV (1% of their mean size) and at most 0.10 eV, in 174 cases, with two more k-points each way in rev-vdW-DF2. Lone atoms' formation energies then moved by a mean 0.01 eV (1% of their mean size) and at most 0.14 eV, in 171 cases. The Bader charges' grid wasn't tested.", "Our DFT code, a second code with its own datasets, differed on the energies between states and tops by a mean 0.02 eV (1% of their mean size) and at most 0.14 eV, in 122 cases, and in r²SCAN+rVV10 by a mean 0.02 eV (1% of their mean size) and at most 0.15 eV, in 122 cases. It didn't repeat the formation energies.", "On lattice sites, a larger slab moved those differences in rev-vdW-DF2 by a mean 0.11 eV (13% of their mean size) and at most 0.53 eV, in 18 cases, and the formation energies by a mean 0.09 eV (5% of their mean size) and at most 0.59 eV, in 20 cases.", "Between the atoms, a larger slab moved those differences in rev-vdW-DF2 by a mean 0.08 eV (4% of their mean size) and at most 0.37 eV, in 9 cases, and the formation energies by a mean 0.05 eV (4% of their mean size) and at most 0.20 eV, in 9 cases.", "With three times the starts, on the same potential, 1 of 119 states and 1 of 15 tops were new or over 0.05 eV lower."], "sites": [{"site_under_the_outermost_atoms_Å": 0.0, "the_guest_lies": "in the site", "formation_energy_eV": {"rev-vdW-DF2": -0.73, "RPBE": -0.57, "BEEF-vdW": -0.52, "r²SCAN+rVV10": -0.8, "range": "0.28 eV, 43% of their mean size", "signs": "agree"}, "energy_over_that_at_5.4_Å_eV": {"rev-vdW-DF2": -0.01, "RPBE": 0.12, "BEEF-vdW": 0.17, "r²SCAN+rVV10": -0.08, "range": "0.25 eV, of values near zero", "signs": "differ"}, "in_rev-vdW-DF2": {"move_off_the_site_Å": 0.12, "height_over_the_clean_face's_outermost_atoms_Å": 0.12, "nearest_neighbours_Å": {"Cu": [2.55, 2.55, 2.55, 2.56, 2.61, 2.61, 2.61, 2.61]}, "bader_charge_e": 1.09, "largest_move_of_a_film_atom_Å": 0.02, "it_and_its_neighbours_Å": "Al 0.00 0.00 0.12; Cu 2.55 0.00 0.02; Cu 0.00 2.55 0.02; Cu 0.00 -2.55 0.02; Cu -2.55 0.00 0.02; Cu 1.28 1.28 -1.75; Cu -1.28 1.28 -1.75; Cu 1.28 -1.28 -1.75; Cu -1.28 -1.28 -1.75"}}, {"site_under_the_outermost_atoms_Å": 1.8, "the_guest_lies": "in the site", "formation_energy_eV": {"rev-vdW-DF2": -0.65, "RPBE": -0.64, "BEEF-vdW": -0.6, "r²SCAN+rVV10": -0.66, "range": "0.06 eV, 9% of their mean size", "signs": "agree"}, "energy_over_that_at_5.4_Å_eV": {"rev-vdW-DF2": 0.07, "RPBE": 0.06, "BEEF-vdW": 0.09, "r²SCAN+rVV10": 0.06, "range": "0.03 eV, of values near zero", "signs": "agree"}, "in_rev-vdW-DF2": {"move_off_the_site_Å": 0.04, "height_over_the_clean_face's_outermost_atoms_Å": -1.71, "nearest_neighbours_Å": {"Cu": [2.53, 2.53, 2.53, 2.53, 2.56, 2.56, 2.56, 2.56, 2.57, 2.57, 2.57, 2.57]}, "bader_charge_e": 1.6, "largest_move_of_a_film_atom_Å": 0.06, "it_and_its_neighbours_Å": "Al 0.00 0.00 -1.71; Cu -1.28 -1.28 0.06; Cu 1.28 1.28 0.06; Cu 1.28 -1.28 0.06; Cu -1.28 1.28 0.06; Cu 2.56 0.00 -1.72; Cu 0.00 -2.56 -1.72; Cu 0.00 2.56 -1.72; Cu -2.56 0.00 -1.72; Cu 1.28 1.28 -3.54; Cu 1.28 -1.28 -3.54; Cu -1.28 -1.28 -3.54; Cu -1.28 1.28 -3.54"}}, {"site_under_the_outermost_atoms_Å": 3.6, "the_guest_lies": "in the site", "formation_energy_eV": {"rev-vdW-DF2": -0.71, "RPBE": -0.69, "BEEF-vdW": -0.69, "r²SCAN+rVV10": -0.71, "range": "0.02 eV, 3% of their mean size", "signs": "agree"}, "energy_over_that_at_5.4_Å_eV": {"rev-vdW-DF2": 0.0, "RPBE": 0.0, "BEEF-vdW": 0.0, "r²SCAN+rVV10": 0.01, "range": "0.01 eV, of values near zero", "signs": "too near zero to tell"}, "in_rev-vdW-DF2": {"move_off_the_site_Å": 0.04, "height_over_the_clean_face's_outermost_atoms_Å": -3.52, "nearest_neighbours_Å": {"Cu": [2.56, 2.56, 2.56, 2.56, 2.57, 2.57, 2.57, 2.57, 2.58, 2.58, 2.58, 2.58]}, "bader_charge_e": 1.54, "largest_move_of_a_film_atom_Å": 0.08, "it_and_its_neighbours_Å": "Al 0.00 0.00 -3.52; Cu 0.00 -2.56 -3.52; Cu -2.56 0.00 -3.52; Cu 2.56 0.00 -3.52; Cu 0.00 2.56 -3.52; Cu 1.28 -1.28 -5.35; Cu 1.28 1.28 -5.35; Cu -1.28 1.28 -5.35; Cu -1.28 -1.28 -5.35; Cu 1.28 -1.28 -1.69; Cu 1.28 1.28 -1.69; Cu -1.28 -1.28 -1.69; Cu -1.28 1.28 -1.69"}}, {"site_under_the_outermost_atoms_Å": 5.4, "the_guest_lies": "in the site", "formation_energy_eV": {"rev-vdW-DF2": -0.71, "RPBE": -0.69, "BEEF-vdW": -0.69, "r²SCAN+rVV10": -0.72, "range": "0.03 eV, 4% of their mean size", "signs": "agree"}, "in_rev-vdW-DF2": {"move_off_the_site_Å": 0.03, "height_over_the_clean_face's_outermost_atoms_Å": -5.33, "nearest_neighbours_Å": {"Cu": [2.56, 2.56, 2.56, 2.56, 2.57, 2.57, 2.57, 2.57, 2.57, 2.57, 2.57, 2.57]}, "bader_charge_e": 1.53, "largest_move_of_a_film_atom_Å": 0.08, "it_and_its_neighbours_Å": "Al 0.00 0.00 -5.33; Cu 2.56 0.00 -5.33; Cu 0.00 -2.56 -5.33; Cu 0.00 2.56 -5.33; Cu -2.56 0.00 -5.33; Cu 1.28 -1.28 -7.16; Cu 1.28 1.28 -7.16; Cu -1.28 1.28 -7.16; Cu -1.28 -1.28 -7.16; Cu 1.28 1.28 -3.50; Cu 1.28 -1.28 -3.50; Cu -1.28 -1.28 -3.50; Cu -1.28 1.28 -3.50"}}], "run_times": ["rev-vdW-DF2 single points on a crystal at several volumes in VASP, 2 runs (1 atoms): 364 to 406 s each on 16 vCPUs (AMD EPYC).", "RPBE single points on a crystal at several volumes in VASP, 2 runs (1 atoms): 19 to 24 s each on 16 vCPUs (AMD EPYC).", "BEEF-vdW single points on a crystal at several volumes in VASP, 2 runs (1 atoms): 333 to 347 s each on 16 vCPUs (AMD EPYC).", "r²SCAN+rVV10 single points on a crystal at several volumes in VASP, 2 runs (1 atoms): 81 to 100 s each on 16 vCPUs (AMD EPYC).", "a search with the learned potential PET-MAD, 5 runs (63 atoms): 48 to 60 s each on 16 vCPUs (AMD EPYC).", "rev-vdW-DF2 relaxation of a slab in VASP, with the learned potential PET-MAD choosing the steps, 6 runs (63 atoms): 409 to 1,042 s each on 16 vCPUs (AMD EPYC, Intel Xeon).", "rev-vdW-DF2 single point on a slab in VASP, with Bader's charges by critic2, 5 runs (63 atoms): 1,044 to 1,647 s each on 16 vCPUs (AMD EPYC, Intel Xeon).", "RPBE, BEEF-vdW and r²SCAN+rVV10 single points on a slab in VASP, 5 runs (63 atoms): 5,183 to 10,648 s each on 16 vCPUs (AMD EPYC).", "rev-vdW-DF2 test for spin in VASP, 5 runs (63 atoms): 1,126 to 1,705 s each on 16 vCPUs (AMD EPYC)."]}